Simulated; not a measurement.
{"what": "The least recoil energy that knocks F off a surface, as in sputtering and in the ion step of plasma atomic layer etching", "surface": "bare Si(100), with buckled dimers (p(2×2)), then modified (added F: 4 in the cell, or 3.4 per nm²)", "kick": "It's given to the F atom, along the outward normal.", "series": "Other records change the material, its ending, the modifier, its coverage, the kicked atoms or the angle.", "method": "Born–Oppenheimer molecular dynamics in plane-wave PAW DFT, with r²SCAN in VASP, a cutoff of 400 eV and no dipole correction. It has a shifted 2×2 mesh, Gaussian smearing of 0.08 eV, whose free energy it follows, and the PAW files F, H and Si.", "search": "The kicked atoms are given one common velocity, and the rest start still, at 0 K. Velocity Verlet moves them on VASP's forces, with no thermostat and a time step that keeps each move under about 0.1 Å. As bonds stretch, the electrons are solved again from spin-polarised starts, and a lower state is taken. A trial near the threshold then goes back to about where that state became the lower. The energy that it still gains is added to the outward motion of the kicked atoms and their ligands. A trial ends once the leading atom has turned back, or has come clear, with whatever it carries, by 2.5 Å more than the covalent radii's sum and at least 4 Å, or by 0.8 Å less once it's over the whole slab and pulled by under 0.2 eV/Å. One that does neither in 1.6 ps or 700 steps, or that nears the slab's next image, counts as not leaving. One that is clear counts as leaving if it has energy to spare. That is its kinetic energy along the normal, less the binding that remains and the numerical drift of the total energy, of which a hot molecule, or one with atoms that weren't kicked, is charged only its rise's share. The binding comes from the slab and the fragment calculated apart, each neutral and as it stands. Kicks are tried until one that takes it off and one that doesn't lie within 6%. That assumes that a stronger kick never does less, which can fail where the atom runs into others or can take them with it. Where that seemed likely, a weaker kick was tried too.", "limits": "This is one site and one direction, and counts only the first flight. What leaves is taken to be neutral, and the electrons stay in their lowest state that was found. Their total spin is free to change, which a real flight may be too quick for, and would then cost more. There are no vibrations, which would spread the threshold, and no spin–orbit coupling, which would lower it for a heavy open-shell atom. It isn't the ion energy at which sputtering begins, since an ion passes on only part of its energy, and that has to be turned outwards.", "check_against_measurements": "Three thresholds in r²SCAN were checked against electron-beam damage. A threshold's largest part is the energy to free an atom, which was checked by 24 elements' cohesive energies, without zero-point or spin–orbit terms. In r²SCAN those are a mean of 0.36 eV (6%) off, and the differences between elements 0.51 eV (25%), of which 94% have the right sign. The three thresholds meet the marks that were set beforehand, but those differences miss theirs, of 20%, so a comparison between elemental solids is rough. Its bonds to other elements weren't checked.", "slab": "F₄H₁₆Si₅₆, over 118 Å². The slab was cut from the bulk crystal, with 7 atomic layers and an H-capped back. The lowest 2 layers and their H are held. Of the surface before its modification: The p(2×2) buckling stands in for the real face's closely related c(4×2). The modified layer is the lowest, in r²SCAN+rVV10 in our DFT code, of those that learned potentials proposed after 5,280 trial structures. A plasma leaves a layer that is less ordered, and often thicker. Its lattice is r²SCAN+rVV10's, from our DFT code. Its free atoms were relaxed in r²SCAN in VASP, to a largest force of 0.04 eV/Å.", "threshold_in_r²SCAN": {"eV": 6.74, "between_eV": [6.489, 6.846], "found": "where the spare energy vanishes, by interpolation", "the_F_leaves_just_above_it_as": "F", "ratio_to_the_frozen_removal_energy": 1.17}, "the_kicked_atoms": {"about": "In r²SCAN, before the kick. Bonds are judged by distance, up to 1.25 times the covalent radii's sum, but none is counted between a compound's cations, and only one for an H on a non-metal. Bader's charges scatter by about 0.1 e between like atoms, and divide a bond between the host's own atoms unreliably.", "kicked_mass_Da": 19.0, "depth_of_the_F_under_the_highest_atom_Å": 0.0, "bonds_to_the_rest_Å": {"F–Si": [1.61]}, "Bader_charges_e": {"the_kicked_F": -0.85, "mean_of_the_atoms_that_hold_it": {"Si": 0.83}}, "the_slab's_gap_on_these_k_points_eV": 0.75}, "frozen_removal_energy": {"about": "The energy to take the kicked atoms far away with every atom frozen, theirs and the slab's, as single points on the r²SCAN structure. The slab and the free atoms are each neutral, and each the lowest that a few starting spins led to. The other methods start from r²SCAN's electronic states, and only rVV10 has long-range dispersion. Nothing relaxes, so it's more than a desorption energy.", "eV": {"r²SCAN": 5.75, "r²SCAN+rVV10": 5.78, "PBEsol": 6.11, "RPBE": 5.52, "HSE06": 5.65}, "the_methods": "agree that it costs energy", "spread_eV": 0.58, "spread_%_of_r²SCAN's": 10.2, "moments_in_r²SCAN_μB": {"free F": 1, "the slab that is left": 1.0}}, "trials_in_r²SCAN": [{"kick_eV": 6.489, "outcome": "F comes clear, but would fall back", "after_fs": 104, "steps_calculated": 47, "highest_rise_Å": 3.25, "kinetic_energy_along_the_normal_eV": 0.18, "binding_that_remains_eV": 0.54, "spare_eV": -0.41, "gained_by_changes_of_spin_state_eV": 0.03, "drift_of_the_total_energy_%_of_the_kick": 0.7}, {"kick_eV": 6.846, "outcome": "F leaves", "after_fs": 66, "steps_calculated": 38, "highest_rise_Å": 2.96, "kinetic_energy_along_the_normal_eV": 0.8, "binding_that_remains_eV": 0.58, "spare_eV": 0.18, "gained_by_changes_of_spin_state_eV": 0.01, "drift_of_the_total_energy_%_of_the_kick": 0.6}, {"kick_eV": 8.344, "outcome": "F leaves", "after_fs": 48, "steps_calculated": 34, "highest_rise_Å": 3.02, "kinetic_energy_along_the_normal_eV": 2.53, "binding_that_remains_eV": 0.54, "spare_eV": 1.97, "gained_by_changes_of_spin_state_eV": 0.1, "drift_of_the_total_energy_%_of_the_kick": 0.4}], "the_slowest_flight_that_left": {"about": "In r²SCAN, after the kick of 6.846 eV. The rise, the kinetic energy and the pull are along the normal, for the centre of mass of the kicked atoms with any ligands that hung on them, less any that have broken away. Their moment is that within the PAW spheres, which hold only part of it.", "columns": ["fs", "rise_Å", "kinetic_energy_eV", "the_cell's_potential_energy_eV", "pull_back_eV_per_Å", "moment_μB"], "rows": [[6.76, 0.53, 5.2, 1.6, 4.05, 0.0], [14.9, 1.06, 3.29, 3.3, 3.07, 0.0], [25.24, 1.59, 1.94, 4.5, 1.93, 0.32], [36.06, 2.02, 1.3, 5.21, 1.09, 0.46], [51.62, 2.54, 0.94, 5.63, 0.4, 0.52]], "hardest_pull_eV_per_Å": 4.05, "at_a_rise_of_Å": 0.45, "as_F_comes_clear": {"angle_from_the_normal_deg": 16, "kinetic_energy_of_its_sideways_motion_eV": 0.06, "kinetic_energy_of_the_slab_eV": 0.32, "largest_move_of_an_atom_of_the_slab_Å": 0.51}}, "least_energy_of_a_particle_that_could_give_the_kick": {"about": "By the kinematics of one elastic head-on collision, from the r²SCAN threshold. They hold only for one direct hit from behind the atom, as by an electron that has crossed a thin foil, and aren't thresholds for a plasma's ions.", "an_ion_eV": {"He": 11.7, "Ne": 6.74, "Ar": 7.71, "Kr": 11.2, "Xe": 15.3}, "an_electron_keV": 55.3}, "tests_of_the_method": {"The frozen removal energy in r²SCAN on a Γ-centred 3×3 mesh": {"eV": 5.75, "difference_eV": 0.0, "difference_%": 0.0}}, "structure": {"about": "In Å, with atoms counted from 0.", "cell": [[10.872, 0.0, 0.0], [0.0, 10.872, 0.0], [0.0, 0.0, 24.4]], "symbols": ["Si", "Si", "Si", "Si", "Si", "Si", "Si", "Si", "Si", "Si", "Si", "Si", "Si", "Si", "Si", "Si", "H", "H", "H", "H", "H", "H", "H", "H", "H", "H", "H", "H", "H", "H", "H", "H", "Si", "Si", "Si", "Si", "Si", "Si", "Si", "Si", "Si", "Si", "Si", "Si", "Si", "Si", "Si", "Si", "Si", "Si", "Si", "Si", "Si", "Si", "Si", "Si", "Si", "Si", "Si", "Si", "Si", "Si", "Si", "Si", "Si", "Si", "Si", "Si", "Si", "Si", "Si", "Si", "F", "F", "F", "F"], "positions": [[5.436, 5.436, 2.928], [8.154, 8.154, 2.928], [5.436, 0.0, 2.928], [8.154, 2.718, 2.928], [0.0, 5.436, 2.928], [2.718, 8.154, 2.928], [0.0, 0.0, 2.928], [2.718, 2.718, 2.928], [9.513, 6.795, 4.287], [1.359, 9.513, 4.287], [9.513, 1.359, 4.287], [1.359, 4.077, 4.287], [4.077, 6.795, 4.287], [6.795, 9.513, 4.287], [4.077, 1.359, 4.287], [6.795, 4.077, 4.287], [4.622, 4.638, 2.007], [6.25, 6.233, 2.007], [7.356, 7.339, 2.007], [8.951, 8.968, 2.007], [4.644, 10.056, 2.0], [6.227, 0.815, 2.0], [7.338, 1.927, 2.0], [8.969, 3.509, 2.0], [0.791, 6.251, 2.0], [10.08, 4.62, 2.0], [3.533, 8.945, 2.0], [1.903, 7.362, 2.0], [0.814, 0.798, 2.007], [10.057, 10.074, 2.007], [1.92, 1.904, 2.007], [3.515, 3.532, 2.007], [8.116, 5.468, 5.644], [-0.007, 8.161, 5.646], [8.182, -0.038, 5.642], [10.878, 2.71, 5.646], [1.385, 6.785, 6.926], [4.079, 9.534, 6.909], [1.352, 1.381, 7.079], [4.093, 4.074, 7.093], [0.0, 5.435, 8.252], [2.761, 8.149, 8.236], [0.0, 0.0, 8.456], [2.705, 2.736, 8.49], [3.964, 6.829, 9.761], [6.741, 9.568, 9.73], [4.132, 1.303, 9.731], [6.908, 4.042, 9.761], [2.314, 5.883, 11.203], [4.944, 8.626, 10.923], [3.251, -0.523, 10.931], [5.929, 2.245, 10.923], [13.561, 0.038, 5.642], [5.416, 2.734, 5.644], [13.628, -5.468, 5.644], [16.327, -2.734, 5.644], [6.792, 1.337, 6.909], [9.486, 4.086, 6.926], [6.779, -4.074, 7.093], [9.52, -1.381, 7.079], [5.435, 0.0, 8.253], [8.111, 2.721, 8.236], [5.436, -5.436, 8.512], [8.167, -2.737, 8.49], [9.431, 1.404, 9.711], [12.242, 4.233, 9.783], [9.501, -4.234, 9.783], [12.313, -1.403, 9.711], [7.622, 0.522, 10.929], [10.168, 3.472, 10.501], [8.559, -5.883, 11.204], [11.577, -3.472, 10.498], [2.83, -0.139, 12.441], [5.343, 8.259, 12.443], [5.529, 2.61, 12.444], [8.044, 0.135, 12.439]], "held_atoms": [0, 1, 2, 3, 4, 5, 6, 7, 8, 9, 10, 11, 12, 13, 14, 15, 16, 17, 18, 19, 20, 21, 22, 23, 24, 25, 26, 27, 28, 29, 30, 31], "kicked_atoms": [72], "direction_of_the_kick": [0, 0, 1], "moves_of_over_0.2_Å_by_the_end_of_the_trial_at_6.846_eV": {"Si 46": [-0.09, -0.09, 0.21], "Si 50": [-0.07, 0.05, 0.5], "Si 67": [0.09, 0.08, 0.24], "F 72": [0.31, -0.34, 2.96]}}, "run_times": ["r²SCAN relaxation in VASP (76 atoms): 353 s on 32 vCPUs (AMD EPYC).", "single point in VASP (r²SCAN), 7 runs (75 to 76 atoms): 125 to 515 s each on 32 vCPUs (AMD EPYC, Intel Xeon).", "single points of a free atom or molecule in VASP, in several spin states (r²SCAN) (1 atoms): 45 s on 16 vCPUs (AMD EPYC).", "a leg of a r²SCAN trajectory in VASP, 5 runs (76 atoms): 1,920 to 4,581 s each on 32 vCPUs (AMD EPYC, Intel Xeon).", "single points in VASP (r²SCAN, r²SCAN+rVV10, PBEsol, RPBE), 2 runs (75 to 76 atoms): 167 to 228 s each on 32 vCPUs (AMD EPYC, Intel Xeon).", "single points of a free atom or molecule in VASP, in several spin states (r²SCAN, r²SCAN+rVV10, PBEsol, RPBE) (1 atoms): 59 s on 16 vCPUs (AMD EPYC).", "r²SCAN single point in VASP, with Bader's charges by critic2 (76 atoms): 73 s on 32 vCPUs (Intel Xeon).", "single points in VASP (r²SCAN, HSE06), 2 runs (75 to 76 atoms): 576 to 1,146 s each on 32 vCPUs (AMD EPYC).", "single points of a free atom or molecule in VASP, in several spin states (r²SCAN, HSE06) (1 atoms): 47 s on 16 vCPUs (AMD EPYC)."]}